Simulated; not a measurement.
{"formula": "C18H14Cl2CoN4", "space_group": "Pc", "property": "magnetic ground state among collinear orders", "method": {"name": "r²SCAN+rVV10", "program": "dft", "known_error": "On insulators without a U in our tests, it told rightly whether a magnet has a net moment or is an antiferromagnet in 124 of 135, missed measured ordered moments by 0.4 μB on average, and gave an order to 9 of 22 that really have none. Its competing phases and elements may have used any of our builds. Put on one zero, their energies agreed within 0.13 meV per atom in nine of ten, but about one magnetic run in fifty ended in another state."}, "notes": ["The moments are spins alone, and a site's is that within a sphere whose radius is about 0.4 of its atom's shortest bond.", "A label such as Cl1 counts that element's sites, in the structure's order.", "This is the lowest state found from 13 collinear starts.", "Without a U, the gap in r²SCAN+rVV10 of a compound with moments on an open d shell can be several times too narrow."], "caution": "Some of these results are doubtful; see the notes after them.", "structure": {"cell": {"a": 7.605, "b": 8.85, "c": 14.637, "beta": 116.98}, "sites": [["Co", "2a", 0.0018, 0.2084, -0.0025], ["C", "2a", -0.006, 0.3367, 0.1829], ["C", "2a", 0.0249, 0.4728, 0.2363], ["C", "2a", 0.1233, 0.1281, 0.8354], ["C", "2a", 0.1335, 0.4397, 0.7022], ["C", "2a", 0.1989, 0.3377, 0.5212], ["C", "2a", 0.2567, 0.4746, 0.5728], ["C", "2a", 0.2823, 0.068, 0.8243], ["C", "2a", 0.2857, 0.289, 0.4612], ["C", "2a", 0.4018, 0.435, 0.0665], ["C", "2a", 0.4264, 0.3788, 0.4515], ["C", "2a", 0.439, 0.0708, 0.9216], ["C", "2a", 0.4766, 0.1545, 0.0925], ["C", "2a", 0.4825, 0.2996, 0.1318], ["C", "2a", 0.4833, 0.4845, 0.0033], ["C", "2a", 0.5657, 0.0319, 0.1563], ["C", "2a", 0.5804, 0.318, 0.2381], ["C", "2a", 0.6635, 0.0536, 0.2616], ["C", "2a", 0.671, 0.1967, 0.3024], ["N", "2a", 0.0768, 0.3406, 0.1193], ["N", "2a", 0.1624, 0.4785, 0.1323], ["N", "2a", 0.1777, 0.1654, 0.9332], ["N", "2a", 0.372, 0.1293, 0.985], ["H", "2a", -0.0224, 0.4969, 0.793], ["H", "2a", -0.0267, 0.1472, 0.7782], ["H", "2a", 0.086, 0.2707, 0.5278], ["H", "2a", 0.1974, 0.3287, 0.7237], ["H", "2a", 0.239, 0.1833, 0.4198], ["H", "2a", 0.2823, 0.0289, 0.7546], ["H", "2a", 0.4912, 0.3429, 0.4028], ["H", "2a", 0.5543, 0.0794, 0.6231], ["H", "2a", 0.592, 0.0384, 0.951], ["H", "2a", 0.5951, 0.4165, -0.0037], ["H", "2a", 0.59, 0.4303, 0.2698], ["H", "2a", 0.7284, 0.0423, 0.8116], ["H", "2a", 0.7485, 0.2126, 0.3847], ["H", "2a", 0.9168, 0.2359, 0.1861], ["Cl", "2a", 0.7492, 0.3242, 0.8699], ["Cl", "2a", 0.9484, 0.0118, 0.5561]], "relaxed_in": "r²SCAN+rVV10", "starting_structure": "a measured one from the Crystallography Open Database"}, "values": {"magnetic_order": "ferromagnetic", "kind_of_order_is_decided_in_this_method": false, "net_moment_μB_per_formula_unit": 3.0, "magnetisation_T": 0.08, "site_moments_μB": {"Co": 2.39, "Cl1": 0.08, "Cl2": 0.07}}, "ground_state": {"method": "r²SCAN+rVV10", "program": "dft", "energy_above_hull_meV_per_atom": 254}, "notes_on_the_results": {"notes": ["Its volume ends 7% smaller than in the measured structure from which it began. The calculation leaves out thermal and zero-point expansion.", "The magnetic order is undecided, since the lowest states are too close to rank with confidence. One of them has opposed spins and no net moment, and the values are for another. The spins lie 7.6 Å or more apart and hardly couple, so they would be paramagnetic at all but the lowest temperatures."]}}